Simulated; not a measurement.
{"formula": "Nb5Ge3B", "space_group": "P6_3/mcm", "property": "shifts of the vibrations at Γ with pressure", "method": {"name": "harmonic modes at Γ, from force constants by perturbation theory in r²SCAN, in cells with 2% less and more volume, with the shape and atoms relaxed", "program": "The DFT code, with our own scripts for the modes and their slopes", "known_error": "In our only test on a metal, Sb, the slope was nearly twice the measured one, while in 14 insulators without moments, half of 62 measured slopes, all under 10 cm⁻¹ per GPa, were met within 0.4."}, "notes": ["A Grüneisen parameter is −d ln ν/d ln V, and a slope is that times the frequency over the bulk modulus, both at zero pressure and 0 K.", "In our tests, two codes' Grüneisen parameters differed by up to 0.15 for lines above 170 cm⁻¹, and mostly by up to 0.4 for those from 90 to 150, and none under 90 was compared. For a line near 90 cm⁻¹ that pressure softens fast, they were −5.9 and −4.4.", "In our tests on 20 non-magnetic metals in r²SCAN, 1.5 times the k-points along each axis changed the highest line's Grüneisen parameter by 3% or less in 18, and by 10 and 14% in the other two.", "The k-points can move a metal's low modes far: in our tests a denser mesh raised one by half in one metal, and made a large imaginary one real in another."], "caution": "Some of these results are doubtful; see the notes after them.", "structure": {"cell": {"a": 7.743, "c": 5.325}, "sites": [["Nb", "4d", "1/3", "2/3", 0], ["Nb", "6g", 0.2442, 0, 0.25], ["Ge", "6g", 0.5993, 0, 0.25], ["B", "2b", 0, 0, 0]], "relaxed_in": "r²SCAN", "starting_structure": "a calculated one from the Materials Project"}, "values": {"highest_mode_slope_cm-1_per_GPa": 3.3, "highest_mode_gruneisen_parameter": 1.12, "least_gruneisen_parameter_of_modes_from_50_cm-1": 0.6, "modes": [{"frequency_cm-1": 119, "symmetry": "E1g", "allowed_in": "Raman", "gruneisen_parameter": 1.2, "slope_cm-1_per_GPa": 0.7, "kinetic_energy_and_motion": "Ge 67%, Nb 33%"}, {"frequency_cm-1": 125, "symmetry": "A2u", "allowed_in": "infrared", "gruneisen_parameter": 2.9, "slope_cm-1_per_GPa": 1.8, "kinetic_energy_and_motion": "Nb 79%, Ge 20%"}, {"frequency_cm-1": 127, "symmetry": "B1u", "allowed_in": "neither Raman nor infrared", "gruneisen_parameter": 0.6, "slope_cm-1_per_GPa": 0.4, "kinetic_energy_and_motion": "Nb 76%, Ge 18%"}, {"frequency_cm-1": 129, "symmetry": "E2g", "allowed_in": "Raman", "gruneisen_parameter": 1.7, "slope_cm-1_per_GPa": 1.1, "kinetic_energy_and_motion": "Nb 60%, Ge 40%"}, {"frequency_cm-1": 130, "symmetry": "E2u", "allowed_in": "neither Raman nor infrared", "gruneisen_parameter": 1.6, "slope_cm-1_per_GPa": 1.0, "kinetic_energy_and_motion": "Ge 70%, Nb 29%"}, {"frequency_cm-1": 130, "symmetry": "B1g", "allowed_in": "neither Raman nor infrared", "gruneisen_parameter": 2.2, "slope_cm-1_per_GPa": 1.5, "kinetic_energy_and_motion": "Nb 100%"}, {"frequency_cm-1": 136, "symmetry": "E1u", "allowed_in": "infrared", "gruneisen_parameter": 1.8, "slope_cm-1_per_GPa": 1.2, "kinetic_energy_and_motion": "Nb 67%, Ge 31%"}, {"frequency_cm-1": 141, "symmetry": "A2g", "allowed_in": "neither Raman nor infrared", "gruneisen_parameter": 1.9, "slope_cm-1_per_GPa": 1.3, "kinetic_energy_and_motion": "Nb 75%, Ge 25%"}, {"frequency_cm-1": 158, "symmetry": "E1g", "allowed_in": "Raman", "gruneisen_parameter": 2.4, "slope_cm-1_per_GPa": 1.9, "kinetic_energy_and_motion": "Nb 98%"}, {"frequency_cm-1": 167, "symmetry": "B2g", "allowed_in": "neither Raman nor infrared", "gruneisen_parameter": 1.3, "slope_cm-1_per_GPa": 1.1, "kinetic_energy_and_motion": "Ge 72%, Nb 28%"}, {"frequency_cm-1": 172, "symmetry": "B2u", "allowed_in": "neither Raman nor infrared", "gruneisen_parameter": 1.77, "slope_cm-1_per_GPa": 1.5, "kinetic_energy_and_motion": "Nb 81%, Ge 19%"}, {"frequency_cm-1": 176, "symmetry": "E2u", "allowed_in": "neither Raman nor infrared", "gruneisen_parameter": 1.93, "slope_cm-1_per_GPa": 1.7, "kinetic_energy_and_motion": "Nb 86%"}, {"frequency_cm-1": 178, "symmetry": "A2u", "allowed_in": "infrared", "gruneisen_parameter": 2.12, "slope_cm-1_per_GPa": 1.9, "kinetic_energy_and_motion": "Nb 51%, Ge 49%"}, {"frequency_cm-1": 187, "symmetry": "E2g", "allowed_in": "Raman", "gruneisen_parameter": 1.8, "slope_cm-1_per_GPa": 1.7, "kinetic_energy_and_motion": "Nb 91%"}, {"frequency_cm-1": 187, "symmetry": "E1u", "allowed_in": "infrared", "gruneisen_parameter": 1.74, "slope_cm-1_per_GPa": 1.6, "kinetic_energy_and_motion": "Nb 94%"}, {"frequency_cm-1": 196, "symmetry": "A1g", "allowed_in": "Raman", "gruneisen_parameter": 1.38, "slope_cm-1_per_GPa": 1.4, "kinetic_energy_and_motion": "Ge 63%, Nb 37%"}, {"frequency_cm-1": 196, "symmetry": "E2g", "allowed_in": "Raman", "gruneisen_parameter": 1.85, "slope_cm-1_per_GPa": 1.8, "kinetic_energy_and_motion": "Nb 81%, Ge 19%"}, {"frequency_cm-1": 200, "symmetry": "B1u", "allowed_in": "neither Raman nor infrared", "gruneisen_parameter": 2.03, "slope_cm-1_per_GPa": 2.0, "kinetic_energy_and_motion": "Ge 75%, Nb 23%"}, {"frequency_cm-1": 202, "symmetry": "E2u", "allowed_in": "neither Raman nor infrared", "gruneisen_parameter": 2.02, "slope_cm-1_per_GPa": 2.1, "kinetic_energy_and_motion": "Nb 82%, Ge 18%"}, {"frequency_cm-1": 205, "symmetry": "B2g", "allowed_in": "neither Raman nor infrared", "gruneisen_parameter": 2.53, "slope_cm-1_per_GPa": 2.6, "kinetic_energy_and_motion": "Nb 72%, Ge 28%"}, {"frequency_cm-1": 228, "symmetry": "A2g", "allowed_in": "neither Raman nor infrared", "gruneisen_parameter": 1.82, "slope_cm-1_per_GPa": 2.1, "kinetic_energy_and_motion": "Nb 51%, Ge 49%"}, {"frequency_cm-1": 242, "symmetry": "E1u", "allowed_in": "infrared", "gruneisen_parameter": 1.84, "slope_cm-1_per_GPa": 2.2, "kinetic_energy_and_motion": "Ge 67%, Nb 32%"}, {"frequency_cm-1": 244, "symmetry": "E1g", "allowed_in": "Raman", "gruneisen_parameter": 1.7, "slope_cm-1_per_GPa": 2.1, "kinetic_energy_and_motion": "Nb 69%, Ge 31%"}, {"frequency_cm-1": 248, "symmetry": "A1g", "allowed_in": "Raman", "gruneisen_parameter": 1.84, "slope_cm-1_per_GPa": 2.3, "kinetic_energy_and_motion": "Nb 63%, Ge 37%"}, {"frequency_cm-1": 249, "symmetry": "E2g", "allowed_in": "Raman", "gruneisen_parameter": 1.87, "slope_cm-1_per_GPa": 2.4, "kinetic_energy_and_motion": "Ge 60%, Nb 40%"}, {"frequency_cm-1": 257, "symmetry": "E2g", "allowed_in": "Raman", "gruneisen_parameter": 1.72, "slope_cm-1_per_GPa": 2.2, "kinetic_energy_and_motion": "Ge 72%, Nb 28%"}, {"frequency_cm-1": 260, "symmetry": "B2u", "allowed_in": "neither Raman nor infrared", "gruneisen_parameter": 1.72, "slope_cm-1_per_GPa": 2.3, "kinetic_energy_and_motion": "Ge 81%, Nb 19%"}, {"frequency_cm-1": 285, "symmetry": "E1u", "allowed_in": "infrared", "gruneisen_parameter": 1.65, "slope_cm-1_per_GPa": 2.4, "kinetic_energy_and_motion": "Ge 66%, Nb 34%"}, {"frequency_cm-1": 297, "symmetry": "B1u", "allowed_in": "neither Raman nor infrared", "gruneisen_parameter": 2.25, "slope_cm-1_per_GPa": 3.4, "kinetic_energy_and_motion": "Nb 93%"}, {"frequency_cm-1": 320, "symmetry": "A2g", "allowed_in": "neither Raman nor infrared", "gruneisen_parameter": 2.05, "slope_cm-1_per_GPa": 3.3, "kinetic_energy_and_motion": "Nb 74%, Ge 26%"}, {"frequency_cm-1": 475, "symmetry": "A2u", "allowed_in": "infrared", "gruneisen_parameter": 1.52, "slope_cm-1_per_GPa": 3.6, "kinetic_energy_and_motion": "B 97%; stretches Nb–B"}, {"frequency_cm-1": 513, "symmetry": "E2u", "allowed_in": "neither Raman nor infrared", "gruneisen_parameter": 1.35, "slope_cm-1_per_GPa": 3.5, "kinetic_energy_and_motion": "B 97%; stretches Nb–B"}, {"frequency_cm-1": 536, "symmetry": "B1u", "allowed_in": "neither Raman nor infrared", "gruneisen_parameter": 0.72, "slope_cm-1_per_GPa": 2.0, "kinetic_energy_and_motion": "B 92%; stretches Nb–B"}, {"frequency_cm-1": 587, "symmetry": "E1u", "allowed_in": "infrared", "gruneisen_parameter": 1.12, "slope_cm-1_per_GPa": 3.3, "kinetic_energy_and_motion": "B 95%; stretches Nb–B"}], "bulk_modulus_GPa": 198, "percent_change_of_axes_for_1_percent_of_volume": {"a": 0.31, "c": 0.39}}, "ground_state": {"method": "r²SCAN", "program": "dft", "energy_above_hull_meV_per_atom": 0, "magnetic_order": "none"}, "notes_on_the_results": {"notes": ["If it's really a metal, free electrons largely hide the infrared lines.", "A separate calculation of its harmonic spectrum, by frozen waves, found no imaginary mode at its own wavevectors."]}, "run_times": {"this_property": ["r²SCAN relaxation in a fixed cell, 5 runs (18 atoms, 490 k-points): from 23 s (2 steps) to 44 s (3 steps) on 16 vCPUs (Intel Xeon), summing to 2.8 min.", "r²SCAN DFPT Γ-point phonons with their ground state, 3 runs (18 atoms, 490 k-points): 47 to 54 min each on 16 vCPUs (Intel Xeon), summing to 2.6 h.", "Together these used 42 vCPU-hours."]}}